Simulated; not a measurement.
{"material": "amorphous SiO₂/largely crystalline HfO₂ with an oxide layer of 50% Al and 50% W", "family": "dipole layers between amorphous silica and largely crystalline hafnia", "design": {"dopant": "Al", "codopant": "W", "share": 50}, "added_cations_1e14_per_cm2": {"Al": 3.63, "W": 3.63}, "method": "Learned potentials made this structure. NEP89 quenched the two films, and PET-MAD relaxed them, and then, with every mass set to 25 u, melted the middle of the stack at 5000 K, held it at 3200 K for 4.5 ps, cooled it to 1400 K in 9 ps and then to 100 K, and relaxed it. r²SCAN at 500 eV (PAW, Γ point, dipole correction) then relaxed it for up to 12 steps, towards 0.12 eV/Å. Atoms tagged 0 stayed where the potentials put them, and those tagged 2 moved as one body. The undoped stacks' and crystalline oxides' values were calculated beforehand in the DFT code, with the same PAW files. A threshold shift is the vacuum step of a blank, which is the same stack with a layer of HfO₂, less this stack's.", "check_against_measurements": "This method missed its check: for six elements, differences between mean shifts were 0.32 V off, where 0.25 was allowed and predicting no change gives 0.44. That supports a large change's direction, and not its size. The other quantities are unchecked. Measured with Al alone, in other stacks: +40 mV for each 10¹⁴/cm² (Suarez-Segovia et al., IEEE Electron Device Letters), and +0.12 V for 0.56 nm of its oxide (Zheng et al., IEEE Transactions on Electron Devices, 2022). No measured shift was compared for W.", "limits": "There is no silicon channel, gate metal or fixed charge, and the layer was put at the interface by hand. The potentials have no explicit long-range electrostatics. PET-MAD's energies favour large dipoles more than r²SCAN's do, so it probably exaggerates differences between layers. The slab's free faces can set its gap. The melt's height is fixed by an assumed volume for each oxide, which the added thickness mostly repeats.", "note": "This is one small glass. Its step scatters from glass to glass by 0.6 to 1.2 V, depending on the layer, so only the mean of many is a prediction. A state's shares are as the DFT code divides it among the atoms, and another division would give other shares.", "zero_of_the_shifts": "The blank only adds HfO₂ to HfO₂, which should shift nothing, yet its vacuum step lies 0.26 ± 0.05 V from that of the stack with no layer, for an unknown cause. So the zero of these shifts is unsure by about that much, and those from the blank were mostly more negative than the measured ones.", "threshold_shift_of_all_cells_V": {"mean": 0.095, "standard_error": 0.073, "cells": 124, "mean_from_the_stack_with_no_layer": 0.362}, "r2SCAN": {"vacuum_step_hafnia_less_silica_eV": -1.833, "slab_gap_eV": 3.904, "highest_filled_state_shares": {"O": 0.95, "Si": 0.02, "Hf": 0.01, "W": 0.0, "Al": 0.01}, "lowest_empty_state_shares": {"O": 0.37, "Si": 0.01, "Hf": 0.05, "W": 0.56, "Al": 0.01}, "threshold_shift_V": 0.153, "largest_force_left_eV_per_angstrom": 0.052, "dopants": {"Al": {"effective_coordination_number": 4.19, "oxygen_bond_angstrom": 1.791, "share_of_its_oxygens_on_Si": 0.18, "share_of_its_oxygens_on_Hf": 0.65}, "W": {"effective_coordination_number": 4.25, "oxygen_bond_angstrom": 1.813, "share_of_its_oxygens_on_Si": 0.22, "share_of_its_oxygens_on_Hf": 0.44}}, "Si_O_Si_bridges": 43, "oxygens_on_one_Si": 9, "O_O_bonds": 0}, "structure_from_the_learned_potentials": {"cell_angstrom": [10.5, 10.5, 30.0], "elements": "O O Si O O Si O Si Si O O O Si O O O O O O O O O O Si O O O O O Si Si O Si Si O O O O Si O O O O Si Si O Si Si Si O O Si Si O Si O O O Si O O O Si O Si O O Si O O O Si O O Hf O O O Hf O Hf O O O O O O Hf O O Hf O O O O O Hf O Hf O Hf O Hf O Hf Hf O Hf Hf Hf O Hf O O Hf O O Hf O Hf O Hf O O O O O O O O Hf Hf O Hf O O O O Hf O Hf O O O O W O Al O O O O O O W W W O O O O O O Al O O Al O O Al", "tags": "10111001000001111011110001100110010111100010001010000010110100100001101012122121121112211211112112221122221222212121212211221221111211122221121211111111111111111111111111", "positions_angstrom": [[7.131, 8.05, 11.702], [4.267, 9.809, 8.917], [3.205, 2.01, 11.68], [10.08, 3.575, 13.496], [1.807, 4.282, 16.695], [1.011, 0.326, 6.87], [6.202, 9.382, 6.997], [5.519, 0.2, 11.952], [4.406, 6.244, 7.338], [1.91, 1.123, 5.768], [3.037, 5.492, 7.729], [6.726, 3.792, 5.309], [10.164, 8.204, 6.757], [1.223, 6.557, 9.938], [6.708, 0.118, 13.136], [2.863, 1.153, 10.316], [8.473, 1.711, 11.922], [7.624, 4.59, 7.727], [5.584, 5.486, 12.198], [9.317, 0.315, 17.064], [3.94, 3.396, 11.401], [1.854, 2.336, 12.531], [8.337, 10.475, 7.987], [10.288, 6.881, 9.298], [7.386, 8.302, 9.036], [1.84, 4.004, 9.445], [8.616, 10.022, 10.66], [5.408, 3.419, 7.591], [9.9, 5.67, 8.292], [3.09, 8.956, 12.044], [8.174, 0.727, 13.139], [10.489, 1.35, 7.575], [3.357, 1.663, 6.295], [2.019, 5.264, 10.47], [8.288, 2.269, 6.655], [1.225, 4.792, 11.782], [3.596, 5.667, 10.545], [1.945, 4.453, 14.191], [8.09, 8.42, 10.499], [9.252, 4.658, 5.805], [2.946, 2.609, 7.576], [0.332, 9.541, 6.144], [2.325, 9.872, 13.174], [2.288, 4.052, 7.904], [7.985, 3.82, 6.337], [8.599, 2.178, 9.291], [7.994, 1.062, 10.469], [4.647, 9.438, 7.376], [2.799, 10.253, 9.474], [0.233, 6.815, 6.122], [1.908, 10.267, 8.094], [6.268, 4.406, 8.58], [8.918, 1.454, 7.894], [4.84, 5.424, 5.973], [1.413, 5.297, 15.461], [10.433, 8.205, 8.371], [2.378, 9.126, 10.585], [6.059, 4.041, 10.124], [7.622, 9.087, 7.65], [9.281, 7.312, 10.482], [4.16, 0.255, 6.523], [5.475, 5.844, 8.547], [1.117, 3.732, 12.994], [4.175, 7.852, 7.129], [10.364, 5.351, 6.76], [8.543, 8.26, 6.598], [1.026, 4.237, 6.903], [4.822, 4.699, 11.074], [9.172, 0.476, 14.273], [4.233, 2.712, 5.379], [6.374, 0.781, 10.64], [5.255, 3.833, 5.994], [8.139, 9.041, 18.793], [6.858, 0.724, 24.631], [7.084, 2.322, 20.506], [6.861, 4.224, 24.641], [1.607, 0.722, 24.631], [0.522, 0.888, 20.94], [2.902, 9.464, 24.262], [8.39, 0.618, 20.737], [7.182, 5.831, 20.559], [9.628, 2.472, 22.872], [7.421, 3.45, 15.46], [0.828, 9.397, 15.313], [3.534, 1.889, 16.453], [9.299, 7.724, 24.683], [6.906, 5.97, 22.679], [4.496, 4.245, 19.337], [5.786, 4.208, 21.02], [6.903, 9.474, 22.674], [1.858, 5.851, 20.579], [3.047, 0.832, 20.388], [5.176, 7.539, 17.091], [3.189, 8.713, 19.708], [6.907, 2.48, 22.677], [8.614, 5.926, 19.116], [8.818, 4.692, 14.584], [1.655, 5.968, 22.679], [2.905, 2.468, 24.265], [6.859, 7.725, 24.632], [7.186, 9.444, 20.588], [8.26, 3.982, 20.526], [8.154, 9.47, 24.258], [4.375, 9.466, 22.872], [0.241, 0.722, 23.158], [8.155, 2.47, 24.262], [5.851, 5.858, 19.1], [8.155, 5.971, 24.264], [2.903, 5.966, 24.267], [0.24, 7.721, 23.158], [4.048, 7.718, 24.689], [9.794, 0.914, 19.065], [4.053, 4.216, 24.691], [6.114, 1.132, 16.29], [5.489, 7.718, 23.161], [0.727, 7.713, 21.009], [4.377, 5.968, 22.878], [7.291, 0.002, 17.459], [1.606, 7.718, 24.634], [0.244, 4.221, 23.162], [3.377, 6.109, 19.267], [1.704, 9.662, 20.531], [9.299, 0.718, 24.682], [9.626, 9.472, 22.866], [5.76, 7.791, 20.868], [4.047, 0.713, 24.685], [1.657, 2.478, 22.678], [0.476, 5.936, 19.146], [3.025, 4.143, 20.878], [10.353, 2.903, 19.099], [4.71, 7.625, 19.089], [5.494, 4.22, 23.165], [0.473, 4.295, 21.042], [1.732, 2.556, 20.385], [5.807, 0.578, 21.11], [4.38, 2.471, 22.878], [1.653, 9.469, 22.675], [9.303, 4.219, 24.685], [5.489, 0.718, 23.159], [7.809, 1.605, 18.628], [9.705, 7.647, 19.49], [1.61, 4.221, 24.64], [7.56, 6.148, 16.082], [9.627, 5.971, 22.875], [2.775, 3.159, 18.709], [6.47, 7.481, 15.842], [3.652, 9.094, 15.46], [4.674, 0.692, 19.747], [0.807, 1.79, 15.791], [4.692, 9.313, 11.809], [5.135, 3.991, 17.26], [2.898, 7.601, 12.951], [8.118, 5.896, 13.319], [4.872, 3.198, 14.506], [2.296, 8.529, 14.613], [5.731, 2.91, 15.945], [2.007, 2.427, 17.046], [1.357, 1.167, 18.283], [4.391, 1.212, 12.466], [8.372, 7.712, 20.969], [2.073, 6.805, 15.412], [10.32, 5.517, 15.545], [5.678, 9.898, 18.887], [10.332, 0.326, 15.617], [0.203, 9.456, 19.193], [7.369, 9.019, 15.994], [9.767, 4.525, 19.619], [5.885, 7.374, 14.172], [5.319, 2.301, 19.367], [6.705, 6.675, 12.691]]}, "structure_after_r2SCAN": {"cell_angstrom": [10.5, 10.5, 30.0], "elements": "O O Si O O Si O Si Si O O O Si O O O O O O O O O O Si O O O O O Si Si O Si Si O O O O Si O O O O Si Si O Si Si Si O O Si Si O Si O O O Si O O O Si O Si O O Si O O O Si O O Hf O O O Hf O Hf O O O O O O Hf O O Hf O O O O O Hf O Hf O Hf O Hf O Hf Hf O Hf Hf Hf O Hf O O Hf O O Hf O Hf O Hf O O O O O O O O Hf Hf O Hf O O O O Hf O Hf O O O O W O Al O O O O O O W W W O O O O O O Al O O Al O O Al", "tags": "10111001000001111011110001100110010111100010001010000010110100100001101012122121121112211211112112221122221222212121212211221221111211122221121211111111111111111111111111", "positions_angstrom": [[7.218, 8.105, 11.728], [4.267, 9.809, 8.917], [3.299, 2.028, 11.676], [10.24, 3.571, 13.544], [2.168, 4.283, 16.683], [1.011, 0.326, 6.87], [6.202, 9.382, 6.997], [5.648, 0.268, 12.02], [4.406, 6.244, 7.338], [1.91, 1.123, 5.768], [3.037, 5.492, 7.729], [6.726, 3.792, 5.309], [10.164, 8.204, 6.757], [1.228, 6.557, 9.935], [6.858, 0.236, 13.212], [2.939, 1.175, 10.314], [8.662, 1.683, 11.934], [7.624, 4.59, 7.727], [5.667, 5.57, 12.165], [9.862, 0.364, 17.075], [3.994, 3.442, 11.435], [1.938, 2.324, 12.515], [8.337, 10.475, 7.987], [10.288, 6.881, 9.298], [7.386, 8.302, 9.036], [1.869, 4.011, 9.454], [8.694, 10.025, 10.588], [5.408, 3.419, 7.591], [9.9, 5.67, 8.292], [3.238, 8.994, 12.041], [8.342, 0.818, 13.23], [10.489, 1.35, 7.575], [3.357, 1.663, 6.295], [2.055, 5.281, 10.467], [8.288, 2.269, 6.655], [1.303, 4.813, 11.805], [3.628, 5.691, 10.546], [2.156, 4.418, 14.164], [8.128, 8.447, 10.481], [9.252, 4.658, 5.805], [2.946, 2.609, 7.576], [0.332, 9.541, 6.144], [2.507, 9.887, 13.203], [2.288, 4.052, 7.904], [7.985, 3.82, 6.337], [8.599, 2.178, 9.291], [8.096, 1.066, 10.496], [4.647, 9.438, 7.376], [2.818, 10.273, 9.477], [0.233, 6.815, 6.122], [1.908, 10.267, 8.094], [6.268, 4.406, 8.58], [8.918, 1.454, 7.894], [4.84, 5.424, 5.973], [1.692, 5.266, 15.454], [10.433, 8.205, 8.371], [2.456, 9.155, 10.618], [6.08, 4.055, 10.126], [7.622, 9.087, 7.65], [9.288, 7.306, 10.477], [4.16, 0.255, 6.523], [5.475, 5.844, 8.547], [1.256, 3.73, 12.999], [4.175, 7.852, 7.129], [10.364, 5.351, 6.76], [8.543, 8.26, 6.598], [1.026, 4.237, 6.903], [4.87, 4.746, 11.084], [9.391, 0.572, 14.334], [4.233, 2.712, 5.379], [6.482, 0.843, 10.707], [5.255, 3.833, 5.994], [8.789, 9.087, 18.796], [7.588, 0.751, 24.636], [7.732, 2.38, 20.499], [7.591, 4.25, 24.646], [2.336, 0.749, 24.636], [1.195, 0.917, 20.952], [3.632, 9.491, 24.267], [9.072, 0.659, 20.753], [7.853, 5.865, 20.54], [10.358, 2.498, 22.876], [7.818, 3.416, 15.513], [1.06, 9.367, 15.288], [4.045, 1.979, 16.436], [10.029, 7.75, 24.688], [7.636, 5.997, 22.684], [5.125, 4.287, 19.32], [6.479, 4.24, 21.009], [7.633, 9.5, 22.678], [2.513, 5.866, 20.587], [3.71, 0.884, 20.393], [5.616, 7.629, 17.11], [3.891, 8.802, 19.752], [7.637, 2.507, 22.682], [9.277, 5.954, 19.102], [9.044, 4.77, 14.61], [2.384, 5.995, 22.684], [3.635, 2.494, 24.27], [7.588, 7.752, 24.637], [7.879, 9.49, 20.594], [8.942, 4.012, 20.512], [8.884, 9.497, 24.262], [5.104, 9.493, 22.876], [0.97, 0.748, 23.162], [8.885, 2.496, 24.266], [6.512, 5.899, 19.084], [8.885, 5.997, 24.269], [3.633, 5.992, 24.271], [0.97, 7.747, 23.163], [4.778, 7.744, 24.694], [10.412, 0.923, 19.063], [4.783, 4.243, 24.696], [6.585, 1.135, 16.364], [6.219, 7.745, 23.166], [1.426, 7.742, 21.0], [5.107, 5.995, 22.883], [7.859, 0.042, 17.46], [2.336, 7.744, 24.639], [0.973, 4.248, 23.166], [4.043, 6.175, 19.333], [2.364, 9.702, 20.533], [10.029, 0.745, 24.687], [10.356, 9.499, 22.871], [6.466, 7.812, 20.89], [4.777, 0.739, 24.689], [2.387, 2.504, 22.683], [1.141, 5.951, 19.154], [3.704, 4.155, 20.874], [10.998, 2.917, 19.062], [5.371, 7.676, 19.134], [6.224, 4.247, 23.17], [1.146, 4.304, 21.035], [2.398, 2.578, 20.377], [6.488, 0.619, 21.107], [5.109, 2.497, 22.883], [2.383, 9.495, 22.68], [10.032, 4.246, 24.69], [6.218, 0.745, 23.164], [8.403, 1.623, 18.66], [10.373, 7.679, 19.479], [2.34, 4.247, 24.644], [7.903, 6.173, 16.047], [10.357, 5.997, 22.88], [3.338, 3.249, 18.673], [6.857, 7.549, 15.819], [3.891, 9.078, 15.456], [5.332, 0.72, 19.762], [1.322, 1.763, 15.796], [4.831, 9.385, 11.821], [5.59, 4.071, 17.235], [3.099, 7.621, 12.928], [8.261, 5.884, 13.29], [5.345, 3.181, 14.477], [2.537, 8.503, 14.611], [6.114, 2.892, 15.969], [2.495, 2.45, 17.057], [1.987, 1.157, 18.303], [4.49, 1.267, 12.489], [9.076, 7.746, 20.965], [2.347, 6.774, 15.396], [10.605, 5.5, 15.57], [6.331, 9.919, 18.912], [10.721, 0.396, 15.546], [0.853, 9.488, 19.204], [7.83, 9.041, 15.992], [10.436, 4.545, 19.592], [6.157, 7.447, 14.196], [5.935, 2.345, 19.372], [6.85, 6.691, 12.682]]}, "run_times": ["melt and quench of 2 cells with the learned potential PET-MAD, 64 runs (170 atoms): 2,884 to 5,459 s each on 4 vCPUs (AMD EPYC).", "r²SCAN relaxation, 127 runs (170 atoms): 126 to 1,342 s each on 16 vCPUs (AMD EPYC, Intel Xeon).", "HSE06 single point, 4 runs (170 atoms): 478 to 1,537 s each on 16 vCPUs (AMD EPYC, Intel Xeon)."]}